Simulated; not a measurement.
{"formula": "NaTl2Al3F12", "space_group": "R-3m", "property": "band gap", "method": {"name": "HSE06, without phonons or spin–orbit coupling, but for the values that name the coupling", "program": "dft", "known_error": "In our tests on ten halides of Tl or Pb, HSE06 without spin–orbit coupling missed the measured gap by 0.3 eV on average, either way."}, "notes": ["HSE06's band edges were sought on its k-mesh, at points where the ground state's bands lie at or near their edges, and where its own levels pointed to a narrower gap. So a place that symmetry doesn't fix is usually taken from those bands, and is only rough.", "The change that spin–orbit coupling makes to the gap is from HSE06 made self-consistent with it.", "In our tests on five halides of Tl or Pb, HSE06's gap with the coupling was 0.4 to 1.0 eV narrower than the measured one.", "Coordinates of k are in the reciprocal axes of the conventional cell."], "structure": {"cell": {"a": 7.006, "c": 17.501}, "sites": [["Na", "3a", 0, 0, 0], ["Tl", "6c", 0, 0, 0.3675], ["Al", "9d", 0.5, 0, 0.5], ["F", "18h", 0.124, 0.876, 0.1668], ["F", "18h", 0.1658, 0.8342, 0.9345]], "relaxed_in": "r²SCAN", "starting_structure": "a calculated one from the Alexandria database"}, "values": {"band_gap_eV": 6.95, "gap_type": "indirect, but nearly direct", "valence_top_at": "zone-boundary point k = (0.5, 0, 0.5)", "conduction_bottom_at": "near k = (0.32, 0.32, 0)", "least_direct_gap_eV": 6.97, "least_direct_gap_at": "near k = (0.36, 0.27, 0.12)", "band_gap_with_spin_orbit_eV": 6.61, "least_direct_gap_with_spin_orbit_eV": 6.64}, "ground_state": {"method": "r²SCAN", "program": "dft", "energy_above_hull_meV_per_atom": 0, "band_gap_eV": 6.2, "band_gap_with_spin_orbit_eV": 5.83, "magnetic_order": "none"}, "run_times": {"this_property": ["HSE06 single point with band energies, 2 runs (18 atoms): 9 s (3×3×3 k-mesh, bands at 5 k-points) and 14 s (16 k-points, bands at 4 k-points) on 16 vCPUs.", "HSE06+SOC single point with band energies (18 atoms, 16 k-points, bands at 4 k-points): 1.9 min on 16 vCPUs (Intel Xeon).", "Together these used 36 vCPU-minutes."]}}